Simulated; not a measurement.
{"formula": "K2NaGaAs2", "space_group": "Ibam", "property": "orbital make-up of the electronic states", "method": {"name": "r²SCAN+rVV10, with Löwdin's projections of the states", "program": "our DFT code", "known_error": "In our tests on 61 crystals, our DFT code and VASP agreed within 0.05 eV on a centre and 1 point on a share nine times in ten, but another choice of orbitals often changes a share by 10 to 60% of itself, and typically moves a centre by 0.1 eV, or by 0.3 for an early metal's d and 0.7 for a metal's p."}, "notes": ["Our DFT code projects the states on free atoms' orbitals, made orthogonal by Löwdin's method, and our own script averages over energy, so counts and shares are approximate.", "A shell's centre is the mean energy of the middle 80% of its filled states, over all its element's atoms, and its marks are the means around their 10% and 90% points. Its count includes its share of the bonds, so a formally empty shell has one too.", "Energies are from the valence-band top, and states are counted down to −17 eV. A shell may have gaps between its marks, so its centre is a mean and needn't be a level. Weight in a distant band can pull a mark far out, and the centre too.", "The shares of the highest filled and the lowest empty state are means over any states that are degenerate with them. Those within 0.3 eV can differ, since a flatter band nearby can outweigh that state.", "The rest of the states lies in shells that aren't named, such as most elements' outer s, or in no orbital, as between the atoms. At the lowest empty state it is so large that the named shells are a poor description. Most metals' empty p shells aren't projected on, so their neighbours' counts and shares take in part of that weight.", "The remaining notes are on the crystal's structure and ground state.", "The gap in r²SCAN+rVV10 is typically 20 to 30% too narrow, by our tests."], "structure": {"cell": {"a": 6.671, "b": 14.743, "c": 6.535}, "sites": [["K", "8j", 0.2401, 0.1727, 0], ["Na", "4a", 0, 0, 0.25], ["Ga", "4b", 0.5, 0, 0.25], ["As", "8j", 0.2032, 0.4046, 0]], "relaxed_in": "r²SCAN+rVV10", "starting_structure": "a measured one from the Crystallography Open Database"}, "values": {"filled_shells": {"K 3p": {"electrons_per_atom": 6.0, "centre_eV": -14.56, "lower_mark_eV": -14.7, "upper_mark_eV": -14.5}, "Ga 4s": {"electrons_per_atom": 1.1, "centre_eV": -6.24, "lower_mark_eV": -10.9, "upper_mark_eV": -4.5}, "Ga 4p": {"electrons_per_atom": 1.9, "centre_eV": null, "lower_mark_eV": null, "upper_mark_eV": -1.2}, "As 4s": {"electrons_per_atom": 1.6, "centre_eV": -9.58, "lower_mark_eV": -10.9, "upper_mark_eV": -5.8}, "As 4p": {"electrons_per_atom": 4.3, "centre_eV": -1.38, "lower_mark_eV": -4.1, "upper_mark_eV": -0.2}}, "shares_within_0.3_eV_of_the_valence_band_top_percent": {"As 4p": 94, "Ga 4p": 1, "the rest": 5}, "shares_within_0.3_eV_of_the_conduction_band_bottom_percent": {"Ga 4s": 29, "As 4p": 26, "Ga 4p": 4, "As 4s": 3, "the rest": 37}, "shares_of_the_highest_filled_state_percent": {"As 4p": 97, "the rest": 3}, "shares_of_the_lowest_empty_state_percent": {"As 4s": 33, "As 4p": 5, "Ga 4s": 5, "the rest": 58}}, "ground_state": {"method": "r²SCAN+rVV10", "program": "our DFT code", "energy_above_hull_meV_per_atom": 0, "magnetic_order": "none"}, "notes_on_the_results": {"notes": ["Part of Ga 4p lies far down, among the s bands, which pull its lower mark down to −10.0 eV, and can pull its centre too, which comes out at −4.24 eV, so neither is given as a value.", "The highest energy at which K 3p holds most of the states is −14.45 eV, and the next band begins 3.25 eV above that."]}, "run_times": {"this_property": ["Our DFT code, r²SCAN+rVV10 single point with density of states (12 atoms, 5×5×5 k-mesh, 10×10×10 k-mesh for the density of states): 30 s on 16 vCPUs (AMD EPYC)."]}}